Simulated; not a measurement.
{"series": "CH2CHI*, on the clean faces of conductors", "what_changes": "the face", "about": "These values are gathered from the members' own records, and the series may have further members that aren't given here. A pair of members is compared in the methods that have both. The methods disagree on it if two put it in opposite orders, each by more than any stated margin, and it's otherwise too close to tell if one is within that margin. Signs are counted likewise. A percentage is null where the mean size is within the margin. Agreement between methods doesn't show that they're right.", "quantities": [{"quantity": "the energy of CH2CHI(g) → CH2CHI*, in eV", "methods_and_checks": ["Plane-wave PAW DFT. rev-vdW-DF2 made the structures and vibrations, from starts that learned potentials proposed, and r²SCAN+rVV10, optB88-vdW and RPBE are single points on those structures. optB88-vdW is close kin to rev-vdW-DF2, so their agreement shows little, and RPBE has no dispersion, so it binds large fragments too weakly. A star marks what is adsorbed. Each fragment is alone in its cell on a clean face, where a film that grows is crowded and rough. Energies are electronic, with no zero-point energy unless they say so. Against 9 binding energies of H, O and small molecules on Ru, Rh and Ir, derived from measurements, the mean absolute error was 0.33 eV (29% of the mean size) in rev-vdW-DF2, 0.49 (43%) in r²SCAN+rVV10, 0.33 (29%) in optB88-vdW and 0.29 (25%) in RPBE. In rev-vdW-DF2, all of them were too strong. RPBE's error is mostly that of NH₃ and two alkanes, which it binds too weakly or not at all. In rev-vdW-DF2, 7 differences between them of over 0.2 eV (0.61 on average) were 25% off, and 100% had the right sign. So rev-vdW-DF2 missed our pass mark (0.2 eV and 25%, with differences under 50% off and 85% right in sign). Trends between faces are barely tested. No measured case had a halogen, a precursor or a large ligand, or was on Mo or a compound."], "members": [{"member": "Cu(111)", "rev-vdW-DF2": -0.58, "r²SCAN+rVV10": -0.79, "optB88-vdW": -0.64, "RPBE": 0.26}, {"member": "Ir(111)", "note": "In DFT 2 of its 5 starts didn't stay whole, and the lowest of those became CH2CH* + I*, so this minimum may be a high and short-lived one, whose energy is no guide to how strongly the face binds it.", "rev-vdW-DF2": -1.89, "r²SCAN+rVV10": -2.24, "optB88-vdW": -1.81, "RPBE": -0.68}, {"member": "Pt(111)", "rev-vdW-DF2": -2.21, "r²SCAN+rVV10": -2.64, "optB88-vdW": -2.09, "RPBE": -0.87}, {"member": "Rh(111)", "note": "In DFT 2 of its 4 starts didn't stay whole, and the lowest of those became CH2CH* + I*, so this minimum may be a high and short-lived one, whose energy is no guide to how strongly the face binds it.", "rev-vdW-DF2": -2.12, "r²SCAN+rVV10": -2.49, "optB88-vdW": -2.0, "RPBE": -0.79}], "agreement": {"margin": 0.05, "all methods but RPBE": {"on_each_member's_sign": {"agree": 4, "disagree": 0}, "on_each_pair's_order": {"agree": 6, "disagree": 0}}, "all methods": {"on_each_member's_sign": {"agree": 3, "disagree": 1}, "on_each_pair's_order": {"agree": 6, "disagree": 0}}, "r²SCAN+rVV10 against rev-vdW-DF2": {"on_each_member's_sign": {"agree": 4, "disagree": 0}, "on_each_pair's_order": {"agree": 6, "disagree": 0}, "mean_difference": -0.34, "mean_absolute_difference_as_percent_of_the_mean_size": 20.0, "mean_absolute_difference_in_changes_between_members_as_percent_of_their_mean_size": 13.3}, "optB88-vdW against rev-vdW-DF2": {"on_each_member's_sign": {"agree": 4, "disagree": 0}, "on_each_pair's_order": {"agree": 6, "disagree": 0}, "mean_difference": 0.065, "mean_absolute_difference_as_percent_of_the_mean_size": 5.6, "mean_absolute_difference_in_changes_between_members_as_percent_of_their_mean_size": 11.3}, "RPBE against rev-vdW-DF2": {"on_each_member's_sign": {"agree": 3, "disagree": 1}, "on_each_pair's_order": {"agree": 6, "disagree": 0}, "mean_difference": 1.18, "mean_absolute_difference_as_percent_of_the_mean_size": 69.4, "mean_absolute_difference_in_changes_between_members_as_percent_of_their_mean_size": 31.6}}}]}